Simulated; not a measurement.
{"material": "amorphous As₁₃Ge₁₀Te₇₇", "family": "infrared chalcogenide glasses", "design": {"base": "Te", "second": "As", "second_percent": 13, "third": "Ge", "third_percent": 10, "fourth": null, "fourth_percent": 0}, "nominal_atomic_percent": {"As": 13.0, "Ge": 10.0, "Te": 77.0}, "method": "One cell of this glass, which learned potentials quenched from the melt and DFT then relaxed. One cell's values scatter about the glass's. The melts were cooled under a load, which was chosen to bring six trial glasses near their measured densities. So fast a quench leaves more disorder than a real glass has, and the composition may really crystallise or unmix. VASP then calculated the cells in r²SCAN+rVV10 at one k-point, without spin. A cell counts as relaxed if no force is over 0.15 eV/Å. A learned potential proposes how the ions follow a strain or a field, and directions in which it slides are pinned. That can leave one cell's modulus a fifth too high. The moduli are Voigt's averages, an upper bound. Neighbours are counted within 0.4 Å of the sum of their covalent radii but not across four-membered rings, and their means are over the atoms. The mean bond length averages each kind of bond's median. The formation energy is from the elements' crystals and molecules, whose runs had their own cutoff and k-meshes, with no correction. The electrons' responses are plain r²SCAN's. The spectrum is of independent electrons on a finer mesh, with the empty bands raised by HSE06's shift. Tauc's line is fitted where α is 100,000 to 400,000 per cm. The index is at 1550 nm, from that spectrum alone. The index leaves out the defects' absorption, below the Tauc gap or under 0.25 eV in r²SCAN. A nearly gapless cell's index can be a fifth from the others'.", "check_against_measurements": {"summary": "Against measurements on chalcogenide films and glasses, this method's mean error, and its root-mean-square error in a change, were: density 3% low and 4% (32 cases, and 1 with no value); Young's modulus 14% low and 20% (32 cases); index 7% high and 11% (18 cases); dielectric constant κ 4% high and 24% (8 cases, and 2 with no value); Tauc gap 22% low and 29% (27 cases). Over amorphous materials of all sorts, they were 1% high and 2% for 50 bond lengths, and 1% high and 13% for 53 coordination numbers. Between like materials the Tauc gap did no better than predicting no change. There were too few cases to judge dielectric constant κ. No formation energy or thermal conductivity was compared.", "properties": {"density": {"bar": "met", "least_change_taken_as_resolved": "10%"}, "Young's modulus": {"bar": "missed, with an error in a change of 20%, against a bar of 13% and 44% for predicting no change", "least_change_taken_as_resolved": "22%"}, "refractive index": {"bar": "missed, with an error in a change of 11%, against a bar of 3.5% and 22% for predicting no change", "least_change_taken_as_resolved": "13%"}, "mean bond length": {"bar": "missed, with an error in a change of 2.7% among films, against a bar of 2% and 22% for predicting no change", "least_change_taken_as_resolved": "4%"}, "mean coordination number": {"bar": "missed, with an error in a change of 13% (15% among films), against a bar of 10% and 69% for predicting no change", "least_change_taken_as_resolved": "17%"}}, "failed": {"Tauc gap, between like materials": "an error in a change of 29%, against a bar of 9% and 24% for predicting no change"}}, "atoms_in_the_cell": {"As": 14, "Ge": 10, "Te": 79}, "density_g_per_cm3": 5.56, "youngs_modulus_gpa": 20.517, "mean_coordination": 2.388, "mean_bond_length_angstrom": 2.717, "formation_energy_ev_per_atom": 0.095, "bulk_modulus_gpa": 16.559, "shear_modulus_gpa": 7.931, "failures": [], "structure_from_the_learned_potential": {"cubic_cell_side_angstrom": 15.087, "positions_angstrom": {"As": [[3.669, 12.049, 3.631], [1.075, 12.666, 7.092], [4.106, 0.322, 12.115], [6.985, 4.67, 3.558], [9.167, 14.378, 7.704], [3.07, 11.631, 11.191], [7.501, 14.594, 9.581], [7.039, 6.491, 1.865], [8.311, 3.435, 1.914], [12.522, 2.516, 9.147], [6.736, 6.986, 9.377], [13.715, 6.032, 7.95], [3.644, 12.665, 14.955], [2.247, 3.439, 10.992]], "Ge": [[1.854, 4.836, 5.719], [11.382, 3.342, 14.1], [14.877, 9.821, 7.858], [13.026, 13.059, 8.237], [7.015, 12.91, 12.591], [10.247, 9.857, 12.18], [5.017, 13.481, 6.721], [4.611, 4.182, 10.895], [6.835, 9.25, 11.341], [3.35, 2.54, 3.02]], "Te": [[0.308, 5.288, 3.691], [5.566, 12.89, 9.209], [6.429, 3.307, 0.077], [12.454, 10.903, 13.417], [1.403, 9.943, 12.306], [2.799, 2.307, 13.331], [9.045, 1.9, 13.896], [2.036, 9.98, 3.462], [2.007, 13.616, 12.538], [6.261, 2.288, 11.474], [11.623, 13.692, 13.226], [9.449, 15.02, 0.774], [11.704, 9.141, 8.549], [6.362, 1.601, 8.505], [12.52, 11.558, 6.124], [0.89, 4.996, 14.633], [4.394, 4.512, 1.602], [8.485, 12.492, 4.255], [0.868, 2.699, 2.213], [5.166, 4.987, 8.452], [14.176, 11.529, 9.99], [2.726, 1.417, 9.327], [14.831, 7.755, 5.347], [12.653, 4.255, 1.119], [8.637, 11.098, 10.521], [14.873, 12.295, 4.759], [0.328, 4.033, 7.692], [13.409, 7.828, 13.507], [14.085, 0.88, 3.666], [2.56, 6.643, 9.089], [11.036, 13.213, 3.241], [0.002, 7.714, 9.555], [11.101, 10.404, 0.994], [13.526, 9.9, 2.295], [9.244, 9.546, 3.274], [14.961, 12.141, 0.348], [13.047, 2.05, 12.472], [5.31, 9.15, 8.987], [10.642, 5.835, 13.496], [6.569, 0.295, 5.928], [11.163, 7.731, 10.95], [10.427, 7.203, 6.971], [14.249, 0.148, 7.457], [7.788, 8.156, 7.296], [2.04, 14.169, 1.464], [2.439, 10.484, 7.56], [10.975, 13.867, 9.631], [12.307, 8.229, 4.299], [11.549, 0.091, 5.142], [9.263, 3.202, 6.656], [8.276, 11.802, 14.769], [4.455, 0.271, 2.551], [12.967, 14.446, 0.456], [12.052, 3.289, 6.646], [8.069, 1.038, 2.919], [10.075, 2.049, 10.013], [5.465, 11.26, 5.428], [8.286, 4.891, 12.3], [5.399, 11.751, 1.701], [9.072, 4.615, 9.605], [1.984, 10.179, 0.003], [11.874, 2.552, 3.115], [4.817, 6.119, 12.651], [6.197, 8.454, 3.399], [2.694, 14.502, 6.194], [14.898, 1.045, 14.214], [8.985, 11.858, 6.944], [14.772, 7.319, 0.799], [9.629, 7.004, 2.054], [0.546, 14.95, 9.981], [13.043, 4.86, 10.275], [2.071, 6.545, 12.695], [2.925, 7.164, 6.316], [3.485, 7.576, 3.078], [3.676, 3.013, 5.541], [9.488, 5.169, 4.49], [8.507, 9.106, 14.015], [5.52, 14.681, 14.257], [5.136, 10.924, 12.785]]}}, "structure_relaxed_by_dft": {"cubic_cell_side_angstrom": 15.242, "positions_angstrom": {"As": [[3.784, 12.13, 3.643], [1.065, 12.945, 7.216], [4.104, 0.368, 12.132], [7.249, 4.77, 3.593], [9.171, 14.482, 7.72], [3.143, 11.659, 11.45], [7.541, 14.912, 9.642], [7.286, 6.578, 1.844], [8.374, 3.426, 1.827], [12.57, 2.626, 9.289], [6.976, 7.432, 9.116], [13.866, 6.041, 8.11], [3.793, 12.972, 15.174], [2.26, 3.448, 11.05]], "Ge": [[1.856, 4.912, 5.801], [11.353, 3.226, 14.206], [14.95, 9.913, 7.928], [13.141, 13.227, 8.352], [7.008, 13.048, 12.658], [10.201, 9.88, 12.386], [5.011, 13.569, 6.853], [4.631, 4.292, 11.055], [6.821, 9.327, 11.51], [3.386, 2.678, 3.054]], "Te": [[0.238, 5.232, 3.781], [5.542, 13.217, 9.415], [6.399, 3.288, 0.086], [12.485, 10.934, 13.444], [1.662, 9.678, 12.368], [2.828, 2.32, 13.385], [9.14, 1.736, 14.116], [2.217, 9.999, 3.291], [2.013, 13.652, 12.733], [6.244, 2.285, 11.591], [12.001, 13.738, 13.02], [9.819, 15.202, 1.035], [11.584, 9.171, 8.714], [6.42, 1.683, 8.426], [12.853, 11.599, 6.193], [1.12, 5.295, 0.004], [4.524, 4.618, 1.653], [8.241, 12.436, 4.439], [0.857, 2.707, 2.426], [5.283, 5.313, 8.674], [14.315, 11.635, 10.036], [2.899, 1.368, 9.422], [15.013, 7.922, 5.479], [12.73, 4.102, 1.048], [8.671, 11.222, 10.771], [15.075, 12.541, 4.857], [0.4, 4.107, 7.824], [13.509, 7.776, 13.673], [13.935, 0.673, 3.836], [2.678, 6.788, 9.163], [10.82, 13.265, 3.39], [0.006, 7.828, 9.631], [11.276, 10.577, 0.94], [13.784, 10.443, 2.252], [9.435, 9.547, 3.32], [0.152, 12.02, 0.082], [13.119, 1.929, 12.659], [5.405, 9.472, 9.192], [10.5, 5.713, 13.69], [6.624, 0.205, 5.993], [11.189, 7.77, 11.121], [10.501, 7.306, 6.959], [14.435, 0.181, 7.663], [7.817, 7.904, 6.653], [2.138, 14.277, 1.626], [2.28, 10.598, 7.479], [11.026, 14.032, 9.643], [12.595, 8.605, 4.327], [11.592, 15.172, 5.284], [9.423, 3.289, 6.685], [8.427, 12.218, 14.85], [4.476, 0.404, 2.555], [13.167, 14.297, 0.271], [12.215, 3.433, 6.79], [8.147, 1.083, 2.96], [10.091, 2.21, 10.118], [5.436, 11.282, 5.566], [8.171, 5.005, 12.377], [5.599, 12.023, 1.743], [8.99, 4.711, 9.697], [2.063, 9.917, 15.193], [11.964, 2.653, 3.235], [4.655, 6.277, 12.787], [6.516, 8.707, 3.221], [2.744, 14.641, 6.181], [14.974, 0.968, 14.447], [8.938, 11.93, 7.091], [14.828, 7.591, 0.808], [9.919, 7.088, 1.998], [0.726, 15.028, 10.079], [13.2, 4.926, 10.451], [1.855, 6.153, 12.768], [2.965, 7.263, 6.333], [3.697, 7.639, 3.182], [3.702, 3.096, 5.598], [9.804, 5.124, 4.402], [8.511, 9.446, 14.378], [5.488, 14.854, 14.379], [5.213, 11.017, 13.056]]}}, "run_times": ["melt and quench on a learned NEP in LAMMPS, and an anneal on PET-MAD-S 1.6, 6 runs (97 to 103 atoms): 1,032 to 1,193 s each on 4 vCPUs (AMD EPYC).", "r²SCAN+rVV10 relaxation in VASP, 6 runs (97 to 103 atoms): 824 to 4,047 s each on 16 vCPUs (AMD EPYC, Intel Xeon).", "a step, with no result, 4 runs: 77 to 9,850 s each on 16 vCPUs (AMD EPYC, Intel Xeon).", "r²SCAN+rVV10 elastic constants in VASP, 6 runs (97 to 103 atoms): 1,019 to 2,118 s each on 16 vCPUs (AMD EPYC).", "HSE06 levels in VASP, 4 runs (97 to 103 atoms): 180 to 286 s each on 16 vCPUs (AMD EPYC).", "r²SCAN optical spectrum in VASP, 4 runs (97 to 103 atoms): 369 to 1,272 s each on 16 vCPUs (AMD EPYC, Intel Xeon)."]}